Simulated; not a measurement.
{"material": "amorphous Zr₀.₇Al₀.₃O₁.₈₅ on Ge", "family": "amorphous insulators on silicon, germanium and other cubic channels", "design": {"channel": "Ge", "host": "Zr", "guest": "Al", "share": 0.3, "nitrogen": 0}, "what": "one periodic stack of amorphous Zr₀.₇Al₀.₃O₁.₈₅ and Ge(001), with two interfaces", "formula": "Al14Zr32Ge88O101", "method": "A stack is periodic, with two abrupt interfaces on Ge(001), and has no native oxide, interlayer, hydrogen or fixed charge. The insulator has just enough extra anions to take the electrons of the faces' cut bonds. The insulator was melted and quenched between the faces by the learned potential PET-MAD, with every mass set to 25 u, under restraints that keep the channel whole, its back bonds free of anions, the anions apart and the film unpolarised. Then r²SCAN relaxed it for up to about eight steps at one k-point, with the channel's inner planes held, and lined up the two sides by the potentials at their atoms. The insulator's edges are medians over 6 cells of the glass alone, which PET-MAD quenched and r²SCAN relaxed. They are from PBE0 with 1/ε∞ of exact exchange, in one snapshot of PET-MAD's zero-point and 300 K vibrations. The channel's edges are HSE06's at r²SCAN's lattice, with the valence edge raised as spin–orbit coupling raises r²SCAN's. The code is our DFT code, but for the channel's lattice and spin–orbit shift and the glass's ε∞, which are VASP's.", "check_against_measurements": {"summary": "This method failed its check, against internal photoemission from one group on 12 channels and photoemission from seven groups on silicon. Between channels, a change in the insulator's conduction edge over the channel's valence edge was 0.68 eV off (root mean square), where 0.5 was allowed and predicting no change gives 0.70. A change of insulator was 0.69 eV off for electrons, against 0.64, and 0.87 for holes, against 0.92. Without silica, both were about twice as far off as predicting no change. Against internal photoemission, the conduction edges of insulators other than silica lay 0.5 eV too low on silicon, on average, and 0.5 eV too high on germanium. Barriers for holes were 0.7 eV too high on average, and Al₂O₃'s and HfO₂'s on silicon 0.9 to 2.3 eV too high. Nine of the alloy channels weren't compared, SiGe among them. The channel's gap, which the barrier for electrons subtracts, is unchecked, as are the density, the permittivity and the bonds.", "properties": {}}, "caveats": ["The potential feels no long-range field, and it sets where the ions near the interface end up, and so the interface's dipole. Melting eight pairs again in r²SCAN moved their mean barriers by up to 0.7 eV, and the standard errors leave that out.", "A stack has a gap if r²SCAN gives it over 0.3 eV at its one k-point. The others are averaged in, and the mean is unsound if they are the majority.", "By our own rule, a cell is partly crystallised if its cations' strongest Bragg peak is over half a perfect crystal's. Glassy ones have 0.15 to 0.4 of it, and some lie between.", "The hybrid's gaps of these glasses can miss those of real films by about 2 eV either way. Silica's is 9.9 eV against a measured 8.9 (Afanas'ev and Stesmans, 2000)."], "this_stack": {"electron_barrier_ev": 2.306, "hole_barrier_ev": 3.105, "r2scan_gap_at_one_k_point_ev": 0.666}, "mean_of_all_stacks": {"electron_barrier_ev": 2.388, "hole_barrier_ev": 3.024, "percent_with_a_gap": 100.0}, "partly_crystallised": false, "strongest_bragg_peak_of_the_cations": 0.165, "mean_atom_of_the_channel_faces": {"bonds_to_insulator_anions": 2.0, "bonds_to_insulator_cations": 0.0, "bonds_along_the_face": 0.0, "share_with_under_four_bonds": 0.0}, "largest_force_left_ev_angstrom": 0.228, "quench_ps": 14.1, "structure_from_learned_potential": {"lattice_angstrom": [[11.361, 0.0, 0.0], [0.0, 11.361, 0.0], [0.0, 0.0, 31.184]], "sites_fractional": [["Ge", 0.0151, 0.0197, 0.4435], ["Ge", 0.2222, 0.2265, 0.4617], ["Ge", 0.9811, 0.4802, 0.4501], ["Ge", 0.282, 0.7694, 0.4707], ["Ge", 0.5065, 0.9772, 0.4684], ["Ge", 0.7786, 0.2683, 0.4514], ["Ge", 0.5158, 0.5234, 0.4574], ["Ge", 0.7415, 0.7158, 0.4598], ["Ge", 0.1316, 0.3717, 0.411], ["Ge", 0.3833, 0.1209, 0.4201], ["Ge", 0.1393, 0.8652, 0.4145], ["Ge", 0.3749, 0.6343, 0.4142], ["Ge", 0.6251, 0.3785, 0.4124], ["Ge", 0.878, 0.1343, 0.402], ["Ge", 0.637, 0.8716, 0.4163], ["Ge", 0.8701, 0.6188, 0.4066], ["Ge", 0.0078, 0.2576, 0.3618], ["Ge", 0.2571, 0.9998, 0.3683], ["Ge", 0.003, 0.7504, 0.3667], ["Ge", 0.254, 0.5043, 0.3672], ["Ge", 0.4985, 0.249, 0.3689], ["Ge", 0.7485, 0.998, 0.3654], ["Ge", 0.5031, 0.7554, 0.3673], ["Ge", 0.7449, 0.4968, 0.3631], ["Ge", 0.125, 0.125, 0.3188], ["Ge", 0.375, 0.375, 0.3188], ["Ge", 0.125, 0.625, 0.3188], ["Ge", 0.375, 0.875, 0.3188], ["Ge", 0.625, 0.125, 0.3188], ["Ge", 0.875, 0.375, 0.3188], ["Ge", 0.625, 0.625, 0.3188], ["Ge", 0.875, 0.875, 0.3188], ["Ge", 0.0, 0.0, 0.2732], ["Ge", 0.25, 0.25, 0.2732], ["Ge", 0.0, 0.5, 0.2732], ["Ge", 0.25, 0.75, 0.2732], ["Ge", 0.5, 0.0, 0.2732], ["Ge", 0.75, 0.25, 0.2732], ["Ge", 0.5, 0.5, 0.2732], ["Ge", 0.75, 0.75, 0.2732], ["Ge", 0.125, 0.375, 0.2277], ["Ge", 0.375, 0.125, 0.2277], ["Ge", 0.125, 0.875, 0.2277], ["Ge", 0.375, 0.625, 0.2277], ["Ge", 0.625, 0.375, 0.2277], ["Ge", 0.875, 0.125, 0.2277], ["Ge", 0.625, 0.875, 0.2277], ["Ge", 0.875, 0.625, 0.2277], ["Ge", 0.0, 0.25, 0.1822], ["Ge", 0.25, 0.0, 0.1822], ["Ge", 0.0, 0.75, 0.1822], ["Ge", 0.25, 0.5, 0.1822], ["Ge", 0.5, 0.25, 0.1822], ["Ge", 0.75, 0.0, 0.1822], ["Ge", 0.5, 0.75, 0.1822], ["Ge", 0.75, 0.5, 0.1822], ["Ge", 0.125, 0.125, 0.1366], ["Ge", 0.375, 0.375, 0.1366], ["Ge", 0.125, 0.625, 0.1366], ["Ge", 0.375, 0.875, 0.1366], ["Ge", 0.625, 0.125, 0.1366], ["Ge", 0.875, 0.375, 0.1366], ["Ge", 0.625, 0.625, 0.1366], ["Ge", 0.875, 0.875, 0.1366], ["Ge", 0.0026, 0.0021, 0.089], ["Ge", 0.2515, 0.2509, 0.0906], ["Ge", 0.9996, 0.503, 0.0935], ["Ge", 0.2563, 0.7476, 0.0917], ["Ge", 0.4957, 0.0075, 0.0912], ["Ge", 0.7594, 0.2483, 0.0901], ["Ge", 0.5052, 0.5007, 0.0876], ["Ge", 0.7486, 0.7518, 0.0909], ["Ge", 0.1333, 0.3887, 0.05], ["Ge", 0.3732, 0.1322, 0.0425], ["Ge", 0.1371, 0.8775, 0.0478], ["Ge", 0.3866, 0.6391, 0.0423], ["Ge", 0.644, 0.3787, 0.0442], ["Ge", 0.8975, 0.1414, 0.041], ["Ge", 0.6397, 0.8974, 0.0484], ["Ge", 0.8812, 0.6293, 0.0484], ["Ge", 0.0156, 0.292, 0.996], ["Ge", 0.2495, 0.9957, 0.9956], ["Ge", 0.0252, 0.7372, 0.0058], ["Ge", 0.2348, 0.5301, 0.004], ["Ge", 0.5363, 0.2311, 0.0037], ["Ge", 0.7569, 0.0297, 0.9978], ["Ge", 0.4835, 0.8104, 0.0048], ["Ge", 0.793, 0.4869, 0.9999], ["O", 0.4932, 0.9375, 0.7605], ["O", 0.2711, 0.4718, 0.953], ["O", 0.9197, 0.4874, 0.8235], ["Zr", 0.9858, 0.6699, 0.7238], ["O", 0.9318, 0.3113, 0.7206], ["Al", 0.3194, 0.6919, 0.5721], ["O", 0.6774, 0.6006, 0.8087], ["Zr", 0.9888, 0.0516, 0.5405], ["O", 0.7099, 0.157, 0.709], ["O", 0.1305, 0.8855, 0.8776], ["Zr", 0.5628, 0.228, 0.7358], ["O", 0.0223, 0.5006, 0.5825], ["Zr", 0.1871, 0.1796, 0.7756], ["O", 0.2808, 0.5429, 0.5803], ["O", 0.7741, 0.7327, 0.8792], ["O", 0.04, 0.8975, 0.5696], ["O", 0.3455, 0.1131, 0.9198], ["Al", 0.1607, 0.236, 0.5591], ["O", 0.483, 0.3026, 0.9588], ["O", 0.6919, 0.3468, 0.7739], ["O", 0.913, 0.9095, 0.8559], ["O", 0.1214, 0.6258, 0.9877], ["O", 0.5689, 0.8194, 0.9564], ["O", 0.761, 0.5766, 0.9558], ["Zr", 0.408, 0.5379, 0.9104], ["Zr", 0.6577, 0.1998, 0.8481], ["Al", 0.1901, 0.3722, 0.9183], ["Al", 0.5852, 0.7311, 0.8362], ["Zr", 0.874, 0.0283, 0.724], ["Al", 0.0558, 0.2494, 0.6933], ["O", 0.3847, 0.918, 0.9769], ["O", 0.049, 0.1029, 0.7122], ["Zr", 0.6564, 0.0381, 0.6614], ["Zr", 0.6388, 0.1662, 0.5504], ["O", 0.8425, 0.0247, 0.6602], ["O", 0.4766, 0.6566, 0.6623], ["O", 0.1077, 0.1199, 0.4765], ["Zr", 0.1561, 0.4657, 0.6198], ["Al", 0.3903, 0.6031, 0.7959], ["O", 0.4939, 0.2521, 0.5454], ["O", 0.997, 0.9015, 0.7451], ["O", 0.109, 0.4358, 0.8783], ["O", 0.5342, 0.3217, 0.8698], ["O", 0.0552, 0.9182, 0.6499], ["O", 0.5188, 0.3998, 0.7162], ["O", 0.6259, 0.1102, 0.9833], ["Zr", 0.2129, 0.0552, 0.8805], ["O", 0.7536, 0.0525, 0.857], ["O", 0.2804, 0.1718, 0.8331], ["O", 0.8196, 0.453, 0.64], ["Zr", 0.932, 0.1223, 0.8364], ["Zr", 0.3072, 0.6817, 0.6817], ["O", 0.9015, 0.7096, 0.5989], ["Al", 0.348, 0.8967, 0.7691], ["Zr", 0.9211, 0.6176, 0.5411], ["Al", 0.4061, 0.9783, 0.6889], ["O", 0.6117, 0.7031, 0.7356], ["O", 0.8141, 0.4879, 0.5492], ["O", 0.9182, 0.7349, 0.785], ["O", 0.5954, 0.8594, 0.8781], ["Al", 0.8428, 0.6139, 0.639], ["O", 0.4937, 0.1082, 0.6928], ["Zr", 0.4802, 0.9618, 0.9139], ["Zr", 0.198, 0.9342, 0.603], ["O", 0.7045, 0.8722, 0.6223], ["Al", 0.5368, 0.5988, 0.6124], ["O", 0.0273, 0.2578, 0.8002], ["O", 0.3321, 0.8461, 0.7137], ["O", 0.2543, 0.7511, 0.6214], ["O", 0.1364, 0.7458, 0.7053], ["O", 0.6817, 0.631, 0.6293], ["Zr", 0.1189, 0.5111, 0.8223], ["Zr", 0.6443, 0.6771, 0.9268], ["O", 0.7483, 0.2526, 0.5876], ["O", 0.366, 0.9298, 0.5801], ["O", 0.8222, 0.2701, 0.8421], ["O", 0.5026, 0.4599, 0.5966], ["O", 0.0867, 0.6888, 0.8413], ["O", 0.5183, 0.5732, 0.9556], ["Zr", 0.9866, 0.9394, 0.9208], ["O", 0.4786, 0.7149, 0.5784], ["Zr", 0.1478, 0.9325, 0.705], ["Al", 0.6206, 0.8532, 0.7579], ["O", 0.5543, 0.1149, 0.8968], ["O", 0.2695, 0.0024, 0.6599], ["Zr", 0.2601, 0.7584, 0.8617], ["O", 0.004, 0.2415, 0.556], ["Zr", 0.6384, 0.5106, 0.7514], ["O", 0.246, 0.3942, 0.7937], ["O", 0.0293, 0.5664, 0.493], ["O", 0.4364, 0.4765, 0.5019], ["Zr", 0.3935, 0.3936, 0.5557], ["Zr", 0.5295, 0.9015, 0.5807], ["Al", 0.4461, 0.2366, 0.9106], ["O", 0.1139, 0.2772, 0.9531], ["O", 0.5188, 0.8996, 0.6602], ["O", 0.3357, 0.597, 0.7437], ["O", 0.0258, 0.3349, 0.6475], ["O", 0.091, 0.0396, 0.8128], ["O", 0.69, 0.8314, 0.8079], ["O", 0.4451, 0.7422, 0.8111], ["O", 0.7091, 0.9158, 0.7167], ["O", 0.0342, 0.1019, 0.8918], ["O", 0.0615, 0.5463, 0.7593], ["Zr", 0.8387, 0.6406, 0.828], ["Zr", 0.8742, 0.3532, 0.7818], ["O", 0.3506, 0.9223, 0.8736], ["O", 0.3277, 0.6912, 0.9148], ["Zr", 0.0468, 0.8564, 0.811], ["O", 0.5839, 0.0658, 0.6031], ["O", 0.3785, 0.2556, 0.7574], ["O", 0.2626, 0.0279, 0.7504], ["O", 0.8873, 0.367, 0.4718], ["Al", 0.7469, 0.8959, 0.8567], ["O", 0.9888, 0.5612, 0.6714], ["O", 0.2559, 0.5055, 0.6749], ["O", 0.1632, 0.085, 0.5701], ["O", 0.8322, 0.9907, 0.9502], ["O", 0.2933, 0.5832, 0.84], ["O", 0.331, 0.3459, 0.8908], ["O", 0.1541, 0.9984, 0.9506], ["O", 0.5431, 0.1861, 0.8009], ["O", 0.2388, 0.3236, 0.5957], ["O", 0.9317, 0.9734, 0.4874], ["O", 0.8956, 0.3829, 0.979], ["Zr", 0.882, 0.3613, 0.5855], ["O", 0.1856, 0.2927, 0.7189], ["O", 0.2447, 0.2835, 0.5141], ["O", 0.5462, 0.6225, 0.8764], ["O", 0.6206, 0.6264, 0.4773], ["O", 0.2508, 0.7346, 0.5241], ["O", 0.3919, 0.8778, 0.4814], ["Zr", 0.4028, 0.3147, 0.8215], ["Al", 0.9086, 0.4304, 0.6849], ["Zr", 0.6473, 0.7592, 0.6729], ["O", 0.5692, 0.9892, 0.5223], ["O", 0.8474, 0.0207, 0.5736], ["O", 0.849, 0.1067, 0.7787], ["O", 0.8178, 0.7328, 0.5078], ["O", 0.7263, 0.1894, 0.495], ["O", 0.4749, 0.4721, 0.7945], ["Zr", 0.3214, 0.4151, 0.73], ["O", 0.8325, 0.7244, 0.6819], ["Zr", 0.8944, 0.8921, 0.6146], ["O", 0.9828, 0.7982, 0.9569], ["O", 0.2286, 0.8344, 0.7983], ["O", 0.8152, 0.5035, 0.7331]]}, "structure_after_r2scan": {"lattice_angstrom": [[11.361, 0.0, 0.0], [0.0, 11.361, 0.0], [0.0, 0.0, 31.184]], "sites_fractional": [["Ge", 0.0133, 0.0118, 0.4382], ["Ge", 0.2196, 0.2164, 0.4545], ["Ge", 0.9806, 0.4739, 0.4484], ["Ge", 0.2704, 0.7568, 0.4653], ["Ge", 0.4941, 0.9625, 0.4643], ["Ge", 0.7835, 0.2525, 0.4522], ["Ge", 0.5118, 0.5114, 0.4544], ["Ge", 0.7355, 0.7062, 0.4571], ["Ge", 0.1317, 0.3704, 0.4092], ["Ge", 0.3816, 0.1119, 0.4174], ["Ge", 0.1351, 0.8576, 0.4116], ["Ge", 0.3741, 0.6247, 0.412], ["Ge", 0.6265, 0.365, 0.4141], ["Ge", 0.8767, 0.1282, 0.3992], ["Ge", 0.6348, 0.8658, 0.4155], ["Ge", 0.8684, 0.6117, 0.4058], ["Ge", 0.006, 0.2565, 0.3607], ["Ge", 0.2536, 0.9948, 0.3665], ["Ge", 0.9982, 0.7452, 0.365], ["Ge", 0.2519, 0.5014, 0.3648], ["Ge", 0.4973, 0.2448, 0.3676], ["Ge", 0.7444, 0.994, 0.3638], ["Ge", 0.5009, 0.752, 0.3663], ["Ge", 0.741, 0.4902, 0.3631], ["Ge", 0.125, 0.125, 0.3188], ["Ge", 0.375, 0.375, 0.3188], ["Ge", 0.125, 0.625, 0.3188], ["Ge", 0.375, 0.875, 0.3188], ["Ge", 0.625, 0.125, 0.3188], ["Ge", 0.875, 0.375, 0.3188], ["Ge", 0.625, 0.625, 0.3188], ["Ge", 0.875, 0.875, 0.3188], ["Ge", 0.0, 0.0, 0.2732], ["Ge", 0.25, 0.25, 0.2732], ["Ge", 0.0, 0.5, 0.2732], ["Ge", 0.25, 0.75, 0.2732], ["Ge", 0.5, 0.0, 0.2732], ["Ge", 0.75, 0.25, 0.2732], ["Ge", 0.5, 0.5, 0.2732], ["Ge", 0.75, 0.75, 0.2732], ["Ge", 0.125, 0.375, 0.2277], ["Ge", 0.375, 0.125, 0.2277], ["Ge", 0.125, 0.875, 0.2277], ["Ge", 0.375, 0.625, 0.2277], ["Ge", 0.625, 0.375, 0.2277], ["Ge", 0.875, 0.125, 0.2277], ["Ge", 0.625, 0.875, 0.2277], ["Ge", 0.875, 0.625, 0.2277], ["Ge", 0.0, 0.25, 0.1822], ["Ge", 0.25, 0.0, 0.1822], ["Ge", 0.0, 0.75, 0.1822], ["Ge", 0.25, 0.5, 0.1822], ["Ge", 0.5, 0.25, 0.1822], ["Ge", 0.75, 0.0, 0.1822], ["Ge", 0.5, 0.75, 0.1822], ["Ge", 0.75, 0.5, 0.1822], ["Ge", 0.125, 0.125, 0.1366], ["Ge", 0.375, 0.375, 0.1366], ["Ge", 0.125, 0.625, 0.1366], ["Ge", 0.375, 0.875, 0.1366], ["Ge", 0.625, 0.125, 0.1366], ["Ge", 0.875, 0.375, 0.1366], ["Ge", 0.625, 0.625, 0.1366], ["Ge", 0.875, 0.875, 0.1366], ["Ge", 0.9974, 0.003, 0.0894], ["Ge", 0.2494, 0.251, 0.0903], ["Ge", 0.9973, 0.5033, 0.0943], ["Ge", 0.2518, 0.749, 0.0915], ["Ge", 0.4919, 0.0095, 0.0902], ["Ge", 0.7531, 0.2505, 0.0894], ["Ge", 0.5008, 0.5025, 0.0881], ["Ge", 0.7452, 0.7537, 0.091], ["Ge", 0.1212, 0.3816, 0.0498], ["Ge", 0.362, 0.1287, 0.0392], ["Ge", 0.1229, 0.8713, 0.0473], ["Ge", 0.3735, 0.6312, 0.0414], ["Ge", 0.631, 0.3773, 0.0428], ["Ge", 0.8837, 0.1345, 0.0403], ["Ge", 0.6286, 0.8929, 0.0466], ["Ge", 0.873, 0.624, 0.0491], ["Ge", 0.9984, 0.2845, 0.9968], ["Ge", 0.2315, 0.9845, 0.9934], ["Ge", 0.0148, 0.7266, 0.0054], ["Ge", 0.2187, 0.5221, 0.0036], ["Ge", 0.5218, 0.2331, 0.9999], ["Ge", 0.7391, 0.0275, 0.996], ["Ge", 0.4689, 0.8025, 0.0058], ["Ge", 0.7835, 0.4828, 0.0011], ["O", 0.4438, 0.9029, 0.7671], ["O", 0.2532, 0.4503, 0.9542], ["O", 0.8747, 0.4543, 0.8153], ["Zr", 0.9461, 0.6699, 0.7206], ["O", 0.8944, 0.2975, 0.7141], ["Al", 0.2899, 0.6678, 0.5656], ["O", 0.6438, 0.572, 0.8081], ["Zr", 0.9426, 0.0442, 0.5353], ["O", 0.6612, 0.133, 0.7064], ["O", 0.1018, 0.8591, 0.8736], ["Zr", 0.5112, 0.1986, 0.7341], ["O", 0.0055, 0.4896, 0.583], ["Zr", 0.1385, 0.1622, 0.7727], ["O", 0.261, 0.5166, 0.5726], ["O", 0.7433, 0.7088, 0.8754], ["O", 0.9903, 0.8814, 0.5629], ["O", 0.3226, 0.0923, 0.9191], ["Al", 0.143, 0.2081, 0.5499], ["O", 0.4674, 0.299, 0.9521], ["O", 0.6391, 0.3111, 0.7776], ["O", 0.8769, 0.8928, 0.8552], ["O", 0.1137, 0.6223, 0.9836], ["O", 0.5489, 0.8061, 0.9562], ["O", 0.7488, 0.5719, 0.957], ["Zr", 0.4085, 0.4944, 0.9171], ["Zr", 0.6188, 0.1788, 0.8411], ["Al", 0.163, 0.3605, 0.9177], ["Al", 0.5571, 0.6906, 0.8369], ["Zr", 0.8283, 0.0121, 0.7203], ["Al", 0.0147, 0.2334, 0.686], ["O", 0.3646, 0.9021, 0.9757], ["O", 0.9981, 0.0855, 0.7044], ["Zr", 0.6105, 0.0143, 0.6584], ["Zr", 0.6388, 0.1395, 0.5485], ["O", 0.7967, 0.0024, 0.6572], ["O", 0.4349, 0.6384, 0.6566], ["O", 0.1022, 0.1163, 0.468], ["Zr", 0.1444, 0.4296, 0.6122], ["Al", 0.3405, 0.5828, 0.7917], ["O", 0.5013, 0.2366, 0.5354], ["O", 0.9514, 0.878, 0.736], ["O", 0.0803, 0.4212, 0.8774], ["O", 0.496, 0.2985, 0.8648], ["O", 0.0108, 0.8999, 0.6416], ["O", 0.4718, 0.3717, 0.7158], ["O", 0.6148, 0.1156, 0.9798], ["Zr", 0.1886, 0.031, 0.8816], ["O", 0.7121, 0.0252, 0.8455], ["O", 0.2333, 0.1452, 0.8309], ["O", 0.7866, 0.4337, 0.6361], ["Zr", 0.8926, 0.0939, 0.8349], ["Zr", 0.2656, 0.6613, 0.6766], ["O", 0.8644, 0.6918, 0.5978], ["Al", 0.2953, 0.888, 0.7622], ["Zr", 0.9061, 0.602, 0.5402], ["Al", 0.3557, 0.957, 0.6751], ["O", 0.5612, 0.6748, 0.7338], ["O", 0.8037, 0.4681, 0.5451], ["O", 0.8681, 0.7271, 0.7806], ["O", 0.566, 0.8322, 0.8779], ["Al", 0.8034, 0.5975, 0.6376], ["O", 0.4447, 0.0782, 0.6899], ["Zr", 0.4584, 0.9408, 0.9131], ["Zr", 0.1527, 0.9066, 0.5937], ["O", 0.6625, 0.8507, 0.6194], ["Al", 0.5018, 0.5787, 0.608], ["O", 0.9887, 0.2399, 0.7982], ["O", 0.2918, 0.8359, 0.7065], ["O", 0.2175, 0.7273, 0.6137], ["O", 0.0991, 0.7328, 0.6967], ["O", 0.644, 0.6114, 0.6272], ["Zr", 0.0667, 0.4815, 0.8187], ["Zr", 0.6271, 0.6628, 0.9279], ["O", 0.7393, 0.2305, 0.5874], ["O", 0.3285, 0.9134, 0.5744], ["O", 0.7856, 0.2422, 0.8411], ["O", 0.4783, 0.4364, 0.5932], ["O", 0.0037, 0.66, 0.84], ["O", 0.5049, 0.5595, 0.9613], ["Zr", 0.9591, 0.9188, 0.9187], ["O", 0.4472, 0.6954, 0.5731], ["Zr", 0.0996, 0.9196, 0.6969], ["Al", 0.5707, 0.8243, 0.7579], ["O", 0.5293, 0.0949, 0.894], ["O", 0.2197, 0.985, 0.6499], ["Zr", 0.2403, 0.7336, 0.8596], ["O", 0.9864, 0.2279, 0.549], ["Zr", 0.5861, 0.4854, 0.7544], ["O", 0.199, 0.3681, 0.7904], ["O", 0.02, 0.5567, 0.4933], ["O", 0.4261, 0.4617, 0.4974], ["Zr", 0.3852, 0.3642, 0.5484], ["Zr", 0.4913, 0.8842, 0.576], ["Al", 0.42, 0.2144, 0.9081], ["O", 0.0897, 0.2625, 0.9523], ["O", 0.4721, 0.8793, 0.6503], ["O", 0.3007, 0.5762, 0.7376], ["O", 0.0095, 0.3033, 0.6363], ["O", 0.0334, 0.0135, 0.8038], ["O", 0.6479, 0.8009, 0.8057], ["O", 0.4094, 0.6985, 0.8187], ["O", 0.6519, 0.8917, 0.7144], ["O", 0.0079, 0.0776, 0.887], ["O", 0.0226, 0.5501, 0.7568], ["Zr", 0.8187, 0.6179, 0.8256], ["Zr", 0.8241, 0.3117, 0.7776], ["O", 0.3241, 0.8976, 0.875], ["O", 0.3106, 0.6389, 0.905], ["Zr", 0.0087, 0.8297, 0.8095], ["O", 0.553, 0.0503, 0.599], ["O", 0.3292, 0.2315, 0.755], ["O", 0.2076, 0.0111, 0.7446], ["O", 0.8914, 0.3562, 0.468], ["Al", 0.7098, 0.8689, 0.8525], ["O", 0.9316, 0.5462, 0.6745], ["O", 0.2203, 0.4827, 0.6694], ["O", 0.1266, 0.057, 0.5594], ["O", 0.8109, 0.9825, 0.9478], ["O", 0.2186, 0.5809, 0.825], ["O", 0.2986, 0.3207, 0.8897], ["O", 0.1335, 0.9794, 0.9478], ["O", 0.4883, 0.1559, 0.7984], ["O", 0.2277, 0.2896, 0.5872], ["O", 0.9233, 0.9646, 0.4805], ["O", 0.8838, 0.3799, 0.9788], ["Zr", 0.8685, 0.3444, 0.5846], ["O", 0.1416, 0.2716, 0.715], ["O", 0.2384, 0.2633, 0.5083], ["O", 0.5353, 0.5846, 0.8806], ["O", 0.6116, 0.62, 0.4736], ["O", 0.2276, 0.7243, 0.5182], ["O", 0.3822, 0.8613, 0.4772], ["Zr", 0.3556, 0.2875, 0.8198], ["Al", 0.8444, 0.4229, 0.6877], ["Zr", 0.6026, 0.7375, 0.671], ["O", 0.5517, 0.9744, 0.5184], ["O", 0.7971, 0.0015, 0.5667], ["O", 0.8129, 0.1128, 0.7719], ["O", 0.8089, 0.7197, 0.5058], ["O", 0.7562, 0.1663, 0.4982], ["O", 0.4218, 0.4491, 0.7939], ["Zr", 0.2774, 0.3921, 0.7272], ["O", 0.7844, 0.7089, 0.6803], ["Zr", 0.8491, 0.8736, 0.609], ["O", 0.9592, 0.785, 0.9576], ["O", 0.1907, 0.8126, 0.7953], ["O", 0.7504, 0.4652, 0.7312]]}, "definitions": "The barrier for holes is the channel's valence edge less the insulator's, and that for electrons is the insulator's conduction edge less the channel's. By our own rule, the glass's valence edge passes over one filled level for every 20 anions, which in oxides usually puts it 0.2 to 0.7 eV under the highest, and with nitrogen can put it further. Its conduction edge passes over up to as many empty levels that are spread over fewer than ten atoms.", "run_times": ["r²SCAN and HSE06 on the channel's crystal in our DFT code (8 atoms): 44 s on 16 vCPUs (Intel Xeon).", "melt, quench and vibrations of the glass with PET-MAD, 6 runs (114 atoms): 1,701 to 1,749 s each on 4 vCPUs (AMD EPYC).", "r²SCAN relaxation of the glass in our DFT code, 6 runs (114 atoms): 88 to 669 s each on 16 vCPUs (AMD EPYC).", "levels of the glass in our DFT code, once with HSE06 and twice with dielectric-dependent PBE0, 6 runs (114 atoms): 209 to 320 s each on 16 vCPUs (AMD EPYC).", "melt and quench of the insulator on the channel with PET-MAD, 10 runs (235 atoms): 766 to 2,426 s each on 16 vCPUs (AMD EPYC, Intel Xeon).", "r²SCAN relaxation of the stack in our DFT code, 10 runs (235 atoms): 238 to 971 s each on 16 vCPUs (AMD EPYC, Intel Xeon)."]}